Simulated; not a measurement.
{"formula": "Sb2Se3", "space_group": "Pnma", "property": "a dopant's or impurity's charge states, levels and formation energy", "of": {"defect": "Nb on Sb's site", "site": ["Sb", "4c", 0.0304, 0.25, 0.171]}, "series": ["Guests on Sb's site in Sb2Se3 (Pnma)", "Nb on Sb's site in different crystals"], "results": {"r²SCAN+rVV10": {"method": {"name": "r²SCAN+rVV10 supercell at one k-point, searched from several starting structures in PBEsol, corrected for its size, and set against HSE06's band edges", "program": "VASP 6.6.1 for the supercells and the alignment of the band edges, and our DFT code for the host's permittivities, gap in HSE06 and competing phases, with our own scripts for the search, the relaxations and the size correction", "known_error": "As it's run here, against 33 measured levels of 4d and 5d metals on a site (21 in Si or Ge), this method was 0.18 eV off on average, or 14% of the gap (35% at worst), and mostly too high, where guessing mid-gap is 26% off. Any that it didn't find in the gap (5) count as at its edge. That passed our mark. The tests of the method as it's run here weren't blind: the calculation, and our rules for which values count, were refined after results on those cases had been seen, though nothing was fitted to them. Formation energies were checked only for 8 interstitial 3d metals in Si, and were 0.43 eV (16%) from measured ones on average, and mostly too low.", "formation_energies": "They are VASP's, and aren't shifted to our DFT code's, since no repeat in that code gave one. Only one of the host's elements is set by our DFT code's formation energy of the host. VASP's PAW files here are lighter, and on 247 binary compounds such files' formation energies differed from our DFT code's by 2% on average, but by up to 0.6 eV an ion in oxides."}, "values": {"stable_charges": null, "transition_levels": null, "formation_energy_with_fermi_level_at_valence_band_top_eV": null, "formation_energy_with_fermi_level_in_mid_gap_eV": null}}, "HSE06": {"method": {"name": "HSE06 supercell at one k-point, with the atoms relaxed from where r²SCAN+rVV10 left them after a search in PBEsol, and corrected for its size", "program": "Our DFT code, after the semilocal runs in VASP 6.6.1, with our own scripts for the search, the relaxations and the size correction", "known_error": "As it's run here, against 33 measured levels of 4d and 5d metals on a site (21 in Si or Ge), this method was 0.12 eV off on average, or 10% of the gap (32% at worst), and mostly too high, where guessing mid-gap is 26% off. Any that it didn't find in the gap (6) count as at its edge. That passed our mark. The tests of the method as it's run here weren't blind: the calculation, and our rules for which values count, were refined after results on those cases had been seen, though nothing was fitted to them."}, "values": {"stable_charges": null, "transition_levels": null}}, "DD-RSH-CAM": {"method": {"name": "DD-RSH-CAM supercell at one k-point, with the atoms relaxed from where r²SCAN+rVV10 left them after a search in PBEsol, and corrected for its size", "program": "Our DFT code, after the semilocal runs in VASP 6.6.1, with our own scripts for the search, the relaxations and the size correction", "known_error": "As it's run here, against 31 measured levels of 4d and 5d metals on a site (21 in Si or Ge), this method was 0.17 eV off on average, or 13% of the gap (32% at worst), and mostly too high, where guessing mid-gap is 25% off. Any that it didn't find in the gap (6) count as at its edge. That passed our mark. It gave no value for 2 more. The tests of the method as it's run here weren't blind: the calculation, and our rules for which values count, were refined after results on those cases had been seen, though nothing was fitted to them."}, "values": {"stable_charges": null, "transition_levels": null}}}, "explaining_quantities": {"about": "These are for the first supercell, and the charges that came out stable, except those whose energy is only an estimate. Each functional relaxes from the last one's structure, and stops once it's predicted to gain under 8 meV more (16 in r²SCAN, after its first step), so distances may be a few hundredths of an Å off its own minimum, or still the last one's. One k-point can split bonds that should be equal, by as much as 6% for a soft centre in a narrow gap, and so a splitting of that size doesn't show a real distortion. A guest's move off its site may be false too. Orbitals are Kohn–Sham ones at the supercell's one k-point, which misses the band edges, and count from that functional's own valence-band top with no correction for the cell's charge, so they aren't transition levels. The nearest atoms needn't all be bonded.", "host_band_edges_on_r²SCAN+rVV10's_structure_with_the_mean_potentials_aligned": {"r²SCAN+rVV10": {"valence_band_top_eV": 0.0, "conduction_band_bottom_eV": 1.09}, "HSE06": {"conduction_band_bottom_eV": 1.21}}, "r²SCAN+rVV10": {"moments_and_shares": "within VASP's atomic spheres", "nearest_atoms_of_the_replaced_atom_Å": {"Se": [2.67, 2.68, 2.69, 3.2, 3.22, 3.25]}, "by_charge": {"+2": {"is_settled": false, "nearest_atoms_Å": {"Se": [2.6, 2.63, 2.74, 2.75, 2.77, 2.78, 2.78]}, "guest_off_its_site_Å": 0.65, "largest_move_of_a_host_atom_Å": 0.49, "the_cell's_moment_μB": 0, "highest_filled_orbital": {"eV": -0.03, "percent_on_the_guest": 1}, "lowest_empty_orbital": {"eV": 0.8, "percent_on_the_guest": 61}}, "+1": {"is_settled": false, "nearest_atoms_Å": {"Se": [2.68, 2.7, 2.7, 2.7, 2.75, 2.78, 3.16]}, "guest_off_its_site_Å": 0.46, "the_cell's_moment_μB": 1, "moment_on_the_guest_μB": 0.77, "highest_filled_orbital": {"percent_on_the_guest": 62}, "lowest_empty_orbital": {"eV": 0.8, "percent_on_the_guest": 65}}, "0": {"is_settled": false, "nearest_atoms_Å": {"Se": [2.72, 2.72, 2.72, 2.75, 2.8, 2.81, 3.19]}, "guest_off_its_site_Å": 0.47, "largest_move_of_a_host_atom_Å": 0.34, "the_cell's_moment_μB": 2, "moment_on_the_guest_μB": 1.32, "highest_filled_orbital": {"eV": 0.59, "percent_on_the_guest": 63}, "lowest_empty_orbital": {"eV": 1.31, "percent_on_the_guest": 18}}, "-2": {"is_settled": false, "nearest_atoms_Å": {"Se": [2.62, 2.66, 2.7, 2.72, 2.74, 2.75]}, "guest_off_its_site_Å": 0.13, "largest_move_of_a_host_atom_Å": 0.97, "the_cell's_moment_μB": 2, "moment_on_the_guest_μB": 1.3, "highest_filled_orbital": {"eV": 0.75, "percent_on_the_guest": 64}, "lowest_empty_orbital": {"eV": 1.33, "percent_on_the_guest": 23}}, "-4": {"is_settled": false, "nearest_atoms_Å": {"Se": [2.74, 2.76, 2.76, 2.77, 2.77, 2.79, 2.85]}, "guest_off_its_site_Å": 0.63, "largest_move_of_a_host_atom_Å": 1.43, "the_cell's_moment_μB": 2, "moment_on_the_guest_μB": 1.3, "highest_filled_orbital": {"eV": 0.69, "percent_on_the_guest": 61}, "lowest_empty_orbital": {"eV": 1.4, "percent_on_the_guest": 6}}}}, "DD-RSH-CAM": {"moments_and_shares": "Hirshfeld's and Voronoi's, in our DFT code", "nearest_atoms_of_the_replaced_atom_Å": {"Se": [2.66, 2.67, 2.68, 3.21, 3.25, 3.25]}, "by_charge": {"+2": {"is_settled": false, "nearest_atoms_Å": {"Se": [2.57, 2.6, 2.71, 2.71, 2.75, 2.75, 2.77]}, "largest_move_of_a_host_atom_Å": 0.52, "the_cell's_moment_μB": 0, "highest_filled_orbital": {"eV": -0.02, "percent_on_the_guest": 1}, "lowest_empty_orbital": {"eV": 1.17, "percent_on_the_guest": 43}}, "+1": {"is_settled": false, "nearest_atoms_Å": {"Se": [2.64, 2.66, 2.67, 2.68, 2.72, 2.78, 3.24]}, "guest_off_its_site_Å": 0.44, "largest_move_of_a_host_atom_Å": 0.42, "the_cell's_moment_μB": 1, "moment_on_the_guest_μB": 0.9, "highest_filled_orbital": {"eV": -0.04, "percent_on_the_guest": 27}, "lowest_empty_orbital": {"eV": 1.21, "percent_on_the_guest": 47}}, "0": {"is_settled": false, "nearest_atoms_Å": {"Se": [2.67, 2.72, 2.73, 2.78, 2.78, 2.79, 3.29]}, "guest_off_its_site_Å": 0.42, "largest_move_of_a_host_atom_Å": 0.33, "the_cell's_moment_μB": 2, "moment_on_the_guest_μB": 1.62, "highest_filled_orbital": {"eV": 0.33, "percent_on_the_guest": 40}, "lowest_empty_orbital": {"eV": 1.68, "percent_on_the_guest": 8}}, "-2": {"is_settled": false, "nearest_atoms_Å": {"Se": [2.63, 2.64, 2.7, 2.7, 2.74, 2.74]}, "guest_off_its_site_Å": 0.13, "largest_move_of_a_host_atom_Å": 0.99, "the_cell's_moment_μB": 2, "moment_on_the_guest_μB": 1.56, "highest_filled_orbital": {"eV": 0.52, "percent_on_the_guest": 42}, "lowest_empty_orbital": {"eV": 1.68, "percent_on_the_guest": 4}}, "-4": {"is_settled": false, "nearest_atoms_Å": {"Se": [2.73, 2.74, 2.74, 2.75, 2.75, 2.77, 2.86]}, "guest_off_its_site_Å": 0.63, "largest_move_of_a_host_atom_Å": 1.46, "the_cell's_moment_μB": 2, "moment_on_the_guest_μB": 1.56, "highest_filled_orbital": {"eV": 0.53, "percent_on_the_guest": 28}, "lowest_empty_orbital": {"eV": 1.76, "percent_on_the_guest": 4}}}}}, "structure": {"host": {"relaxed_in": "r²SCAN+rVV10", "relaxed_by": "our DFT code", "cell": {"a": 12.011, "b": 3.989, "c": 11.609}, "sites": [["Sb", "4c", 0.0304, 0.25, 0.171], ["Sb", "4c", 0.3552, 0.25, 0.9615], ["Se", "4c", 0.0531, 0.25, 0.6286], ["Se", "4c", 0.2104, 0.25, 0.3061], ["Se", "4c", 0.3721, 0.25, 0.5542]], "starting_structure": "a measured one from the Crystallography Open Database"}, "defect_in_r²SCAN+rVV10": {"supercell_vectors_Å": [[0.0, 0.0, -11.609], [0.0, -11.966, 0.0], [-12.011, 0.0, 0.0]], "the_16_nearest_atoms_from_the_guest_by_charge_Å": {"+2, not settled": [["Se", 1.42, 1.81, -1.2], ["Se", 1.4, -1.85, -1.23], ["Se", -0.39, -1.84, 1.99], ["Se", -0.38, 1.87, 1.99], ["Se", -2.76, 0.02, 0.19], ["Se", 2.48, -0.01, 1.24], ["Se", -1.17, 0.0, -2.53], ["Sb", 0.53, 4.04, 0.01], ["Sb", 0.5, -4.05, -0.02], ["Sb", 2.02, 1.9, 3.11], ["Sb", 2.01, -1.94, 3.11], ["Sb", 0.05, -1.98, -3.96], ["Sb", 0.06, 2.05, -3.95], ["Sb", -1.46, 0.02, 4.35], ["Sb", -3.96, -2.02, -1.7], ["Sb", -3.94, 2.09, -1.7]], "+1, not settled": [["Se", -0.55, 1.86, 1.86], ["Se", -0.55, -1.87, 1.86], ["Se", 2.42, -0.02, 1.19], ["Se", 1.41, 1.85, -1.37], ["Se", 1.38, -1.93, -1.39], ["Se", -1.28, 0.0, -2.47], ["Se", -3.16, 0.02, 0.12], ["Sb", 0.4, 3.97, -0.12], ["Sb", 1.83, 1.89, 3.03], ["Sb", 1.82, -1.96, 3.02], ["Sb", 0.36, -4.03, -0.16], ["Sb", -0.09, -1.99, -3.92], ["Sb", -0.09, 2.01, -3.94], ["Sb", -1.67, -0.01, 4.35], ["Sb", -4.14, -1.97, -1.7], ["Sb", -4.14, 2.06, -1.72]], "0, not settled": [["Se", 2.43, -0.01, 1.21], ["Se", 1.44, 1.89, -1.32], ["Se", 1.39, -1.93, -1.33], ["Se", -1.26, 0.03, -2.44], ["Se", -0.53, 1.88, 2.01], ["Se", -0.56, -1.9, 1.99], ["Se", -3.19, 0.02, 0.15], ["Sb", 0.42, 3.98, -0.11], ["Sb", 0.37, -4.03, -0.11], ["Sb", 1.84, -1.94, 3.05], ["Sb", 1.86, 1.89, 3.08], ["Sb", -0.09, -1.99, -3.91], ["Sb", -0.09, 2.04, -3.92], ["Sb", -1.63, 0.02, 4.31], ["Sb", -4.13, -1.98, -1.65], ["Sb", -4.12, 2.04, -1.66]], "-2, not settled": [["Se", -1.55, 0.08, -2.11], ["Se", 2.3, 0.04, 1.34], ["Se", 1.22, -2.0, -1.34], ["Se", -0.85, -1.8, 1.86], ["Se", 1.28, 2.1, -1.2], ["Se", -0.79, 1.86, 1.86], ["Se", -3.81, 0.16, 0.31], ["Sb", -0.08, -3.92, -0.12], ["Sb", 1.44, -1.95, 3.1], ["Sb", 0.03, 4.03, 0.17], ["Sb", 1.48, 1.94, 3.22], ["Sb", -0.58, -1.87, -3.63], ["Sb", 0.08, 2.59, -3.57], ["Sb", 3.99, 0.15, -2.45], ["Se", 2.21, -4.03, 1.44], ["Se", -1.81, -3.84, -2.55]], "-4, not settled": [["Se", -1.15, -0.05, -2.48], ["Se", 1.56, -1.88, -1.28], ["Se", -0.33, 1.89, 1.98], ["Se", 2.49, -0.03, 1.21], ["Se", 1.55, 1.93, -1.25], ["Se", -0.45, -1.89, 2.0], ["Se", -2.83, 0.07, 0.38], ["Sb", 0.42, -3.93, -0.1], ["Sb", 0.42, 3.93, 0.2], ["Sb", 1.89, -1.97, 3.17], ["Sb", 0.05, -2.01, -3.72], ["Sb", 2.25, 1.92, 3.04], ["Sb", -3.64, -1.79, -1.51], ["Sb", -3.75, 2.06, -1.27], ["Sb", 0.48, 2.54, -3.64], ["Sb", -1.51, 0.08, 4.43]]}}}, "notes": {"on all the methods": ["Charges from +3 to −4 were calculated, in a supercell of 60 atoms whose images lie 11.6 Å apart. There, at one mean-value k-point, away from Γ, VASP relaxed 90 defect structures with PBEsol, and then, with r²SCAN+rVV10, the best at each charge that the defect held. A relaxation stops, often at its first step in the second functional, once it is predicted to gain under 4 meV more in the first or 8 meV in the second (16 after its first step), and that gain is counted. One that runs out of steps may have up to 50 meV left. The size correction (after Kumagai and Oba) uses a static permittivity of 13 to 109 by axis. Each of two sites of Sb had its own search through the charges. The numbers here are for the site Sb1, on which the defect costs least in r²SCAN+rVV10, to within 0.05 eV, at a charge of 0.", "An element's sites are numbered in the order in which the structure lists them.", "Every value leaves out spin–orbit coupling, which in r²SCAN+rVV10 narrows the host's gap by 0.09 eV (8%).", "The host was relaxed with its symmetry kept. On a coarser k-mesh that both codes took, VASP's gap with the supercell's PAW files differs from our DFT code's in HSE06 by −0.030 eV (−2.1%), and in DD-RSH-CAM by −0.054 eV (−4.0%). The conduction-band bottom is set by our DFT code's gap, so depths below it from VASP's cells would change by as much against VASP's own.", "DD-RSH-CAM's share of exact exchange comes from the electronic permittivity in r²SCAN, and wasn't made self-consistent. Fitted to the screening in the random-phase approximation on r²SCAN's bands, its inverse range is 1.19 Å⁻¹.", "The search can miss a lower structure. In the quickest 59 settled defects of a random sample, twelve further random starting structures at each charge that they held lowered the least energy at some Fermi level by over 0.1 eV in 8, in r²SCAN's first supercell, and by up to 1.3 eV (26% of that gap). This record's search had no such random structures.", "These energies are the first supercell's alone, at one k-point. ", "To scale any error here, 0.1 eV is 7.1% of this crystal's gap in HSE06. The tests and other runs of ours that the methods' notes cite mostly used earlier builds of the programs."], "on r²SCAN+rVV10": ["The band edges are HSE06's, by our DFT code, 1.4 eV apart, with the top placed by VASP. Aligned by the mean electrostatic potential, HSE06's valence-band top lies 0.21 eV below r²SCAN+rVV10's, and its conduction-band bottom 0.12 eV above r²SCAN+rVV10's, whose gap is 1.09 eV with the supercell's settings. Unless it is said below, a deep level stays put while those edges move, so its depth changes by that edge's shift.", "The defect's levels aren't settled, since at a charge of −4 a rearrangement reached the far half of the cell. Started from the same rearrangement, the perfect supercell gains nothing that matters in PBEsol, so the rearrangement is the defect's own, and reaches too far for this cell.", "The study goes on without counting those runs of the defect, so none of the numbers below is settled. As the Fermi level rises through the gap, the defect's charge goes from +2 to +1, then 0, then −2, then −4. (+2/+1) lies 0.67 eV above the valence-band top and 0.74 eV below the conduction-band bottom. (+1/0) lies 0.88 eV above the valence-band top and 0.53 eV below the conduction-band bottom. (0/−2) lies 1.12 eV above the valence-band top and 0.29 eV below the conduction-band bottom. It takes more than one electron at once (negative U), and there the charge −3 lies 0.23 eV higher.", "At a charge of +2, it has 7 Se at 2.60 to 2.78 Å, where Sb had 6 Se at 2.67 to 3.23 Å, and lies 0.6 Å off the site. At a charge of +1, with one unpaired electron and 76% of the atoms' spin on one Nb, it has 7 Se at 2.68 to 3.16 Å, where Sb had 6 Se at 2.67 to 3.23 Å, and lies 0.5 Å off the site. At a charge of 0, with two unpaired electrons and 81% of the atoms' spin on one Nb, it has 7 Se at 2.72 to 3.19 Å, where Sb had 6 Se at 2.67 to 3.23 Å, and lies 0.5 Å off the site. At a charge of −2, with two unpaired electrons and 79% of the atoms' spin on one Nb, it has 6 Se at 2.62 to 2.75 Å, where Sb had 6 Se at 2.67 to 3.23 Å, and 2 Sb atoms have moved 0.9 to 1.0 Å off their sites. At a charge of −4, with two unpaired electrons and 81% of the atoms' spin on one Nb, it has 7 Se at 2.74 to 2.85 Å, where Sb had 6 Se at 2.67 to 3.23 Å, and lies 0.6 Å off the site, and one Sb atom has moved 1.4 Å towards the defect's site.", "Formation energy, not settled: 1.37 eV with the Fermi level in mid-gap (−0.01 eV at the valence-band top and 0.61 eV at the conduction-band bottom), under the conditions of growth that favour the defect most, with chemical potentials, counted from the elements at 0 K, of −2.06 eV for Nb and 0.00 eV for Sb, in equilibrium with elemental Sb and solid NbSe₂ from the Materials Project. Where the energy is below zero, the defect would form until it had moved the Fermi level.", "At a charge of −2 the defect can capture a hole from the valence-band top, which frees 0.73 eV. Its luminescence isn't settled, since its levels aren't, so these numbers are only for information. The atoms then move, by 16.0 amu^½ Å in mass-weighted distance, and give 0.51 eV to phonons, so the emission peaks at 0.21 eV. Of that relaxation, 0.07 eV is the correction for the cell's size, mostly for the ions' polarisation beyond it. The motion and its forces are only those within the cell. By the forces that set off that motion, the phonons' mean energy is 9 meV, and so the Huang–Rhys factor is 58. That makes the band 0.16 eV wide at half its height in the cold, and 0.39 eV at 300 K. The two states' parabolas cross 0.02 eV up, which is the classical barrier to capture without light. Any error in HSE06's gap passes into these energies. This capture is at the level (−1/−2), 0.73 eV above the valence-band top and 0.69 eV below the conduction-band bottom. That isn't among the levels above, since the state at a charge of −1 misses being stable by 0.40 eV where it comes nearest. In that state, with three unpaired electrons and 68% of the atoms' spin on one Nb, it has 6 Se at 2.68 to 2.79 Å, where Sb had 6 Se at 2.67 to 3.23 Å, and lies 0.3 Å off the site.", "At a charge of −4 at least one starting structure didn't settle, or moved atoms too far out for this cell, and is left out. Where Nb has a partly filled d or f shell, its levels are less sure, since r²SCAN misplaces such a shell. That near the conduction-band bottom, and at so high a charge, (0/−2) and (−2/−4) may not lie in the gap at all, given the error of the correction for the cell's size.", "The levels on the other site are only for information, and are from r²SCAN+rVV10's energies, counted from HSE06's valence-band top. On Sb2 it costs 0.20 eV less in mid-gap, and has (+2/+1) at 0.85 eV; (+1/0) at 1.07 eV; (0/−2) at 1.11 eV.", "These further numbers aren't settled. A state at a charge of +3 isn't counted, since a carrier is too loosely held for this method to be trusted on its energy. Another state at a charge of −4 isn't counted, since a rearrangement reached the far half of the cell. If they are counted, then by r²SCAN+rVV10's own states, at +3, +2, +1, 0, −1, −2, −3 and −4, (+3/+2) lies 0.07 eV above the valence-band top, and (−2/−4) lies 0.20 eV below the conduction-band bottom. A carrier in a wide orbital is counted from its band edge there, and moves with it from r²SCAN to HSE06. The energy of so spread a hole depends on the cell. At its one k-point, the perfect crystal's highest filled level lies 0.11 eV below the valence-band top.", "The chemical potentials rest on energies at 0 K in r²SCAN+rVV10, by our DFT code, of the elements, the host and any competing phases, each relaxed within its symmetry and searched for lower magnetic states in small cells. Those phases were picked from lists of known and predicted crystals by earlier calculations and learned potentials' estimates, so one may have been missed. Unmeasured cells that seem to be only the host with a little of the guest weren't counted.", "Only the nearest neighbours are listed, so longer bonds may be left out."], "on HSE06": ["The defect's levels aren't settled, since at a charge of −4 a rearrangement reached the far half of the cell. Started from the same rearrangement, the perfect supercell gains nothing that matters in PBEsol, so the rearrangement is the defect's own, and reaches too far for this cell. The study goes on without counting those runs of the defect, so none of the numbers below is settled.", "Our DFT code then relaxed the perfect cell and twelve of the defect's structures in HSE06, on the same lattice but without dispersion forces. The perfect cell's atoms moved by up to 0.03 Å, which gained 0.14 eV, and the defect's structures were given the same moves beforehand. The valence-band top and the gap of 1.44 eV are HSE06's by our DFT code for the crystal's own cell, whose atoms were relaxed likewise, but on a k-mesh and with its symmetry kept. That widened the gap by 0.03 eV.", "At each structure's end our DFT code searched for a lower electronic state, with the net spin free. The atoms were held in that search, so it can miss a state that is lower only once they have moved. For the states that count it found none more than 0.03 eV lower.", "Its levels in HSE06 aren't settled, since not every run finished soundly.", "These further numbers aren't settled. A state at a charge of +3 isn't counted, since a carrier is held only weakly or loosely, and a distortion that wasn't calculated might trap it. A state at a charge of −4 isn't counted, since in the hybrid even the atoms far from the defect moved a long way. A state at a charge of −4 isn't counted, since a rearrangement reached the far half of the cell before the hybrid's own relaxation. If they are counted, then by HSE06's own states, at +3, +2, +1, 0, −1, −2, −3 and −4, (+3/+2) lies 0.40 eV above the valence-band top, (+2/+1) lies 0.60 eV above the valence-band top, (+1/0) lies 0.64 eV below the conduction-band bottom, (0/−2) lies 0.27 eV below the conduction-band bottom, (−2/−4) lies 0.13 eV below the conduction-band bottom and the uncounted state at a charge of −4 misses being stable by 0.16 eV. The energy of so spread a hole depends on the cell. At its one k-point, the perfect crystal's highest filled level lies 0.12 eV below the valence-band top, and the hole gains up to 0.08 eV by exchange with itself."], "on DD-RSH-CAM": ["The defect's levels aren't settled, since at a charge of −4 a rearrangement reached the far half of the cell. Started from the same rearrangement, the perfect supercell gains nothing that matters in PBEsol, so the rearrangement is the defect's own, and reaches too far for this cell. The study goes on without counting those runs of the defect, so none of the numbers below is settled.", "Our DFT code then relaxed the perfect cell and twelve of the defect's structures in DD-RSH-CAM, on the same lattice but without dispersion forces. The perfect cell's atoms moved by up to 0.03 Å, which gained 0.07 eV, and the defect's structures were given the same moves beforehand. The valence-band top and the gap of 1.37 eV are DD-RSH-CAM's by our DFT code for the crystal's own cell, whose atoms were relaxed likewise, but on a k-mesh and with its symmetry kept. That widened the gap by 0.02 eV. DD-RSH-CAM's share of exact exchange falls from 100% at short range to 7% at long range, which is the inverse of the crystal's electronic permittivity, and is half way between at 0.4 Å.", "At each structure's end our DFT code searched for a lower electronic state, with the net spin free. The atoms were held in that search, so it can miss a state that is lower only once they have moved. For the states that count it found none more than 0.03 eV lower.", "As the Fermi level rises through the gap, the defect's charge goes from +2 to +1, then 0, then −2, then −4. (+2/+1) lies 0.54 eV above the valence-band top and 0.83 eV below the conduction-band bottom. (+1/0) lies 0.74 eV above the valence-band top and 0.63 eV below the conduction-band bottom. (0/−2) lies 1.13 eV above the valence-band top and 0.24 eV below the conduction-band bottom. It takes more than one electron at once (negative U), and there the charge −3 lies 0.31 eV higher.", "That puts (+2/+1) 0.74 eV, (+1/0) 0.53 eV, (0/−2) 0.29 eV and (−2/−4) 0.18 eV below HSE06's conduction-band bottom.", "At a charge of +2, it has 7 Se at 2.57 to 2.77 Å, where Sb had 5 Se at 2.65 to 3.23 Å, and lies 0.7 Å off the site. At a charge of +1, with one unpaired electron and 82% of the atoms' spin on one Nb, it has 6 Se at 2.64 to 2.78 Å, where Sb had 5 Se at 2.65 to 3.23 Å, and lies 0.4 Å off the site. At a charge of 0, with two unpaired electrons and 80% of the atoms' spin on one Nb, it has 6 Se at 2.67 to 2.79 Å, where Sb had 5 Se at 2.65 to 3.23 Å, and lies 0.4 Å off the site. At a charge of −2, with two unpaired electrons and 78% of the atoms' spin on one Nb, it has 6 Se at 2.63 to 2.74 Å, where Sb had 5 Se at 2.65 to 3.23 Å, and 2 Sb atoms have moved 1.0 Å off their sites. At a charge of −4, with two unpaired electrons and 78% of the atoms' spin on one Nb, it has 7 Se at 2.73 to 2.86 Å, where Sb had 5 Se at 2.65 to 3.23 Å, and lies 0.6 Å off the site, and one Sb atom has moved 1.5 Å towards the defect's site.", "The defect's own relaxation in DD-RSH-CAM gained 0.03 eV at +2, 0.03 eV at +1, 0.03 eV at 0, 0.03 eV at −1, 0.03 eV at −2, 0.04 eV at −3 and 0.05 eV at −4.", "At a charge of 0 the defect can capture a hole from the valence-band top, which frees 0.74 eV. Its luminescence isn't settled, since its levels aren't, so these numbers are only for information. The atoms then move, by 2.7 amu^½ Å in mass-weighted distance, and give 0.24 eV to phonons, so the emission peaks at 0.50 eV. Of that relaxation, 0.10 eV is the correction for the cell's size, mostly for the ions' polarisation beyond it. The motion and its forces are only those within the cell. By the forces that set off that motion, the phonons' mean energy is 19 meV, and so the Huang–Rhys factor is 12. That makes the band 0.16 eV wide at half its height in the cold, and 0.27 eV at 300 K. The two states' parabolas cross 0.27 eV up, which is the classical barrier to capture without light. Any error in DD-RSH-CAM's gap passes into these energies.", "At a charge of −4 at least one starting structure didn't settle, or moved atoms too far out for this cell, and is left out. Where Nb has a partly filled d or f shell, its levels are less sure, since its starting structures and spins come from semilocal functionals, and a hybrid too can misplace such a shell. That near the conduction-band bottom, and at so high a charge, (0/−2) and (−2/−4) may not lie in the gap at all, given the error of the correction for the cell's size.", "The levels on the other site are only for information, and are from r²SCAN+rVV10's energies, counted from HSE06's valence-band top. On Sb2 it costs 0.20 eV less in mid-gap, and has (+2/+1) at 0.85 eV; (+1/0) at 1.07 eV; (0/−2) at 1.11 eV.", "These further numbers aren't settled. A state at a charge of +3 isn't counted, since a carrier is held only weakly or loosely, and a distortion that wasn't calculated might trap it. Another state at a charge of −4 isn't counted, since a rearrangement reached the far half of the cell before the hybrid's own relaxation. If they are counted, then by DD-RSH-CAM's own states, at +3, +2, +1, 0, −1, −2, −3 and −4, (+3/+2) lies 0.22 eV above the valence-band top, and (0/−4) lies 0.27 eV below the conduction-band bottom. The energy of so spread a hole depends on the cell. At its one k-point, the perfect crystal's highest filled level lies 0.12 eV below the valence-band top, and the hole gains up to 0.11 eV by exchange with itself.", "Only the nearest neighbours are listed, so longer bonds may be left out."]}, "run_times": ["HSE06 single point, with a search for lower states, in our DFT code (60 atoms): 223 s on 8 vCPUs (AMD EPYC).", "HSE06 relaxation, with a search for lower states, in our DFT code, 13 runs (60 atoms): 258 to 3,582 s each on 8 vCPUs (AMD EPYC, Intel Xeon).", "HSE06 band edges of the host in our DFT code (20 atoms): 21 s on 16 vCPUs (AMD EPYC).", "HSE06 relaxation of the host's own cell in our DFT code (20 atoms): 90 s on 8 vCPUs (AMD EPYC).", "HSE06 band edges of the host in our DFT code (20 atoms): 42 s on 8 vCPUs (Intel Xeon).", "DD-RSH-CAM single point, with a search for lower states, in our DFT code, 2 runs (60 atoms): 271 to 1,036 s each on 8 vCPUs (AMD EPYC).", "DD-RSH-CAM relaxation, with a search for lower states, in our DFT code, 13 runs (60 atoms): 269 to 3,148 s each on 8 vCPUs (AMD EPYC, Intel Xeon).", "DD-RSH-CAM band edges of the host in our DFT code (20 atoms): 33 s on 16 vCPUs (AMD EPYC).", "DD-RSH-CAM relaxation of the host's own cell in our DFT code (20 atoms): 147 s on 8 vCPUs (AMD EPYC).", "DD-RSH-CAM band edges of the host in our DFT code (20 atoms): 92 s on 8 vCPUs (AMD EPYC)."]}